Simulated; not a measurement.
{"formula": "MgRuSn", "space_group": "Imma", "property": "Mössbauer parameters", "of": {"nucleus": "99Ru"}, "method": {"name": "r²SCAN", "program": "dft", "known_error": "In our tests its isomer shifts missed 11 measured ones by 0.06 mm/s on average, of a range of 1.9."}, "notes": ["The parameters are for atoms at rest. Velocities are for the γ ray of 89.4 keV. The coupling is eQVzz, for the excited level's tabulated quadrupole moment Q of +231 mb (Stone, IAEA, INDC(NDS)-0833, 2021).", "The isomer shift is against Ru metal, from the density at the nucleus by a straight line that is fitted to the measured shifts of 11 sites. Four of those are complex ions, which we calculated in salts of our own choice. We haven't compared this nucleus's calculated couplings with measured ones.", "Spin–orbit coupling is left out, which can move the gradients at and beside Sn. In our tests it moved some heavy elements' by next to nothing, and Bi's in Bi₂Se₃ by over half."], "structure": {"cell": {"a": 6.001, "b": 6.418, "c": 6.271}, "sites": [["Mg", "4a", 0, 0, 0], ["Ru", "4c", 0.25, 0.25, 0.25], ["Sn", "4b", 0, 0, 0.5]], "relaxed_in": "r²SCAN", "starting_structure": "a calculated one from the Alexandria database"}, "values": {"sites": {"Ru": {"isomer_shift_mm_per_s": -0.53, "quadrupole_coupling_mm_per_s": -0.81, "Vzz_1e21_V_per_m2": -10.5, "asymmetry": 0.28, "Vzz_axis": "at 46° to its shortest bond (to Mg)"}}}, "ground_state": {"method": "r²SCAN", "program": "dft", "energy_above_hull_meV_per_atom": 55, "magnetic_order": "none"}, "notes_on_the_results": {"notes": ["By Löwdin's projections, Ru's d orbitals hold 7.89 electrons, and dxy + dx²−y² − (dxz + dyz)/2 − dz² is −0.10, with z along the axis of Vzz. These counts move charge from anions to cations, so they compare only between sites with like neighbours, and to about 0.03 electron. A positive imbalance makes Vzz more positive, but uneven p orbitals, which aren't counted, often outweigh it.", "The remaining notes are on the crystal's structure and ground state.", "The crystal lies 55 meV per atom above another structure of this formula, one from OQMD in space group P4/nmm."]}, "run_times": {"this_property": ["r²SCAN single point with electric field gradients, 2 runs (6 atoms): 11 s (12×12×12 k-mesh) and 23 s (15×15×15 k-mesh) on 16 vCPUs (Intel Xeon).", "r²SCAN single point (6 atoms, 9×9×9 k-mesh): 40 s on 4 vCPUs (Intel Xeon).", "Together these used 12 vCPU-minutes."]}}